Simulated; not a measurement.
{"formula": "Ta2NiS5", "space_group": "Cmcm", "property": "pair of antisites", "of": {"defect": "Ni and Ta on each other's sites", "charge": 0}, "method": {"name": "r²SCAN+rVV10 supercell, relaxed in a fixed cell", "program": "dft", "known_error": "It wasn't checked against measurement; in our tests larger cells changed it by up to 0.52 eV, and may change it by more where the two atoms aren't neighbours or leave their sites."}, "notes": ["Two nearby atoms of unlike elements, from among Ni and Ta, were exchanged in a supercell of 80 atoms that repeats every 10.5 Å, and all atoms were relaxed in the fixed cell.", "The values leave out spin–orbit coupling."], "caution": "The crystal's structure or ground state is in some doubt; see the notes after the results.", "values": {"energy_to_exchange_two_nearby_atoms_eV": 2.79}, "structure": {"cell": {"a": 3.415, "b": 12.221, "c": 15.107}, "sites": [["Ni", "4c", 0, 0.2003, 0.25], ["Ta", "8f", 0, 0.2777, 0.6092], ["S", "4c", 0, 0.8196, 0.25], ["S", "8f", 0, 0.0862, 0.1368], ["S", "8f", 0, 0.3512, 0.0493]], "relaxed_in": "r²SCAN+rVV10", "starting_structure": "a calculated one from the Materials Project"}, "ground_state": {"method": "r²SCAN+rVV10", "program": "dft", "energy_above_hull_meV_per_atom": 1, "magnetic_order": "none"}, "notes_on_the_results": {"notes": ["The pair is Ni–Ta (2.74 Å), whose exchange takes 2.79 eV.", "The mean distance to the atoms that were nearest to each site goes from 2.23 to 2.34 Å with Ta on Ni's site (4 S) and from 2.47 to 2.47 Å with Ni on Ta's site (6 S, which end at 2.25 to 3.37 Å). Those atoms are each site's nearest before the swap, and needn't be so afterwards. The distances that shorten by 0.4 Å or more, to under 3.6 Å, are 1 S–Ta from 3.55 to 2.72 Å, 1 Ta–Ta from 3.78 to 3.37 Å, 2 Ni–Ta from 3.78 to 3.36 Å, 1 S–S from 3.50 to 3.10 Å and 1 S–S from 3.68 to 3.27 Å.", "A learned potential (PET-OMat) gave DFT its first guess, and found no other low minimum by pushing the atoms around this pair, leaving aside any in which it goes back.", "The remaining notes are on the crystal's structure and ground state.", "The ground state's bands, in r²SCAN+rVV10, touch or overlap only slightly, and that functional can close a real gap."]}, "run_times": {"this_property": ["The learned potential PET-OMat, relaxations of a supercell with an antisite pair (80 atoms, 1 defect position): 57 s on 16 vCPUs (AMD EPYC).", "r²SCAN+rVV10 relaxation in a fixed cell, 2 runs (80 atoms, 16 k-points): 92 s (6 steps) and 2.1 min (8 steps) on 16 vCPUs (AMD EPYC).", "r²SCAN+rVV10 single point, 4 runs: from 11 s (16 atoms, 480 k-points) to 5.1 min (80 atoms, 96 k-points) on 16 vCPUs (AMD EPYC), summing to 11 min.", "r²SCAN+rVV10 single point (16 atoms, 80 k-points): 16 s on 4 vCPUs (AMD EPYC).", "Together these used 4.3 vCPU-hours.", "Its runs, timed or not, include those on the perfect crystal."]}}